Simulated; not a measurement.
{"property": "capture of carriers at a defect's level", "host": "bulk 2H-WSe₂", "formula": "WSe2", "space_group": "P6_3/mmc", "defect": "N on a site of Se", "symbol": "N_Se", "level": "(0/-1)", "series": ["Capture at the levels of N_Se in bulk 2H-WSe₂", "Capture at the (0/-1) level of N_Se in bulk 2H-WSe₂, alone and with a neighbouring defect", "Capture at the (0/-1) level of defects on a site of Se in bulk 2H-WSe₂", "Capture at the (0/-1) level of N on an anion's site, in several hosts"], "method": "Every value is calculated by DFT, and not measured, in our plane-wave PAW DFT code. Each is under its method's name: the screened hybrid HSE06; DD-r²SCAN, which is r²SCAN with a share of 1/ε∞ = 0.084 of unscreened exact exchange; the middle-range hybrid HISS; or plain r²SCAN, whose gap is too narrow. The cell has 120 sites, on the measured lattice (Schutte et al., Journal of Solid State Chemistry, 1987, doi:10.1016/0022-4596(87)90057-0), with one mean-value k-point and smooth cutoffs centred on 480 eV (HSE06 and HISS) and 510 eV (DD-r²SCAN and r²SCAN). The defect's runs and the band edges take large frozen cores for Se. Each charge's start came from a search of many sites, shapes and spins in r²SCAN and HSE06, on an earlier build. HSE06 relaxed those starts. To find two states that a downhill path joins, one charge's structure is then given the other charge and relaxed. Each method relaxed both states at those spins, and followed each along the line through the minima, with closed shells kept unpolarised. Lower electronic states were searched for at both minima's structures, and not at the other points. The points take a looser SCF tolerance than the default, which moved a test's energy by under 0.2 meV. Where the carrier leaves its orbital on the defect, the difference of the two curves is extended as a straight line. Levels have Kumagai and Oba's correction (Phys. Rev. B 89, 195205), and count from that method's own band edges. The ions beyond the cell are added, as a second vibration that a point charge displaces, to the relaxation energies, Huang–Rhys factors, light, barriers and cross-sections. Cross-sections follow Alkauskas, Yan and Van de Walle (Phys. Rev. B 90, 075202), on each method's anharmonic curves. All take HSE06's electron–phonon coupling with the bands within 26 meV of the edge, uncorrected for the cell's charge, and a point charge's Sommerfeld factor at HSE06's harmonic mean mass. That analysis is by our own code. There is no spin–orbit coupling, dispersion term, vibrational entropy or narrowing of the gap by vibrations.", "lab_check": {"result": "This kind missed most of the marks that were set before it was compared with measurements. Only its levels passed. The figures are HSE06's, mostly for Si, Ge and GaN, and no gate oxide or silicon nitride was checked.", "levels": "Passed in HSE06 and DD-r²SCAN, and missed in the other two. 55 of 57 were found, and missed by 0.13 eV on average (10% of the gap), and by up to 0.67. DD-r²SCAN's missed by 0.13, HISS's by 0.18 and r²SCAN's by 0.28. Differences within a host missed by 0.14 eV, which is 90% of their mean size, though those over 0.2 eV had the right sign in 93% of pairs. The only three in oxides (Ga₂O₃ and ZnO) were all about 0.4 eV too shallow (34 to 71% of their depth). HSE06's gaps of GaN and AlN are 8% too narrow, and the other hybrids' 5 to 16% too wide. Oxides' gaps may be further off.", "relaxation_energies": "Missed. 20 were too large by 0.17 eV on average (53% of the measured mean), as an offset and not a factor, and the other hybrids' were larger still. In GaN about 0.07 eV of that comes from how the measured ones are defined. Changes within a host were good to 28%, and those over 0.1 eV had the right sign in 96% of pairs. Ten phonon energies were 37% too low, largely as they leave out the ions beyond the cell.", "light": "Missed. All 16 energies were too low, by 0.45 eV on average (17%; DD-r²SCAN's missed by 12% and HISS's by 11%) and by up to 1.3 in ZnO, though changes over 0.2 eV within a host all had the right sign. Ten widths in GaN were within 11% on average, but their order was unreliable.", "cross_sections": "Missed badly. 30 of 44 got a value. The 16 that release under three times their relaxation energy were off by a median factor of 10, and by up to 10⁵. The other 14 were off by a median factor of about 6,000, and by up to 10¹⁰ or more, nearly all too low, as were all 7 at attractive centres.", "barriers": "Missed. The cross-sections' own had a value for only 11, which missed by 0.02 eV on average, or as much as their size. Of the 16 classical barriers on the curves, 8 were under 0.1 eV, and the rest were 0.12 to 2.3 eV. So a high barrier or a small cross-section here doesn't show that the real capture is slow."}, "known_error": "A random sample, of 69 levels of 25 defects, was repeated in HSE06 in a cell about twice as large, at one k-point. In gaps over 2 eV the levels moved by 0.3% of the gap on average, the relaxation energies by 1.5% of their mean and the barriers by 5% of theirs. In narrower gaps those were 1.3%, 7% and 27%, the last mostly in a few cases. Cross-sections typically moved under twofold, but at worst by over 10⁵ (in Ge). By the later, fuller set of those repeats, about one in nine distances between the minima, and one in seven Huang–Rhys factors, moved by 10% or more. Searching 26 crossings in all coordinates changed their barriers by about 20% of their mean, and lowered 5 by over 0.1 eV. In a small cell, VASP's HSE06 repeated 172 sums of the two relaxation energies to 0.3% of their mean in the wider gaps, and to 0.5% in the narrower. In one more it ended in another electronic state, and was 55% higher. A barrier that rests on an extended curve is rough. Searching 61 defects again, with three times the random moves, found a lower state at 7 of their 183 stable charges (4%).", "definitions": "Q is the mass-weighted distance along the straight line from the higher charge's minimum (x = 0) to the lower's (x = 1). A charge's relaxation energy is its energy at the other's structure above its own minimum. Its phonon energy is from the cell's curvature along Q about that minimum, and its Huang–Rhys factor counts the phonons in its relaxation. A barrier on the curves is the least classical energy at which the two states meet, with the carrier at its band's edge. Tunnelling or a crossing off the line can make a real activation energy far lower, and a repulsive centre's field adds to it. Marcus's is (released − λ)²/4λ, for the mean relaxation energy λ, where the two are within twofold. A capture is inverted if it releases more than the final charge's relaxation energy. Light's energies are vertical ones, between the level and that band's edge. They're given where they lie in the gap and both charges keep the carrier on the defect, and don't show that it glows. A width is at half height, for a Gaussian. It takes one vibration along the line for all those in the cell, and so is narrower than they would give wherever soft and stiff ones both take part. A cross-section is for direct capture by many phonons alone, into one final structure, and is the coefficient over √(3kT/m), with the density-of-states mass. It leaves out capture through excited or hydrogen-like states, other vibrations, Auger capture and light, so a real one can be far larger. The carrier is taken to be in its band, though many oxides trap holes by themselves. A host's atom between the sites, with an empty site beside it, has sometimes just swung aside by about 1 Å, with its bonds whole. A small v is a vacancy.", "band_gap_eV": {"HSE06": 1.44, "DD-r²SCAN": 1.45, "HISS": 1.53, "r²SCAN": 1.08}, "level_above_valence_band_eV": {"HSE06": 0.33, "DD-r²SCAN": 0.37, "HISS": 0.31, "r²SCAN": 0.23}, "distance_between_the_minima_u½Å": {"HSE06": 0.78, "DD-r²SCAN": 0.75, "HISS": 0.85, "r²SCAN": 0.65}, "longest_move_of_an_atom_Å": {"HSE06": 0.04, "DD-r²SCAN": 0.04, "HISS": 0.04, "r²SCAN": 0.03}, "states": [{"charge": 0, "net_spin_μB": 1, "structure_in_HSE06": "One N lies 0.76 Å from a 3-fold site of Se, with 3 W at 2.00 Å.", "relaxation_energy_eV": {"HSE06": 0.03, "DD-r²SCAN": 0.02, "HISS": 0.03, "r²SCAN": 0.02}, "phonon_energy_meV": {"HSE06": 19, "DD-r²SCAN": 19, "HISS": 18, "r²SCAN": 19}, "Huang_Rhys_factor": {"HSE06": 1.4, "DD-r²SCAN": 1.3, "HISS": 1.6, "r²SCAN": 1.0}}, {"charge": -1, "net_spin_μB": 0, "structure_in_HSE06": "One N lies 0.72 Å from a 3-fold site of Se, with 3 W at 2.01 Å.", "relaxation_energy_eV": {"HSE06": 0.03, "DD-r²SCAN": 0.03, "HISS": 0.03, "r²SCAN": 0.02}, "phonon_energy_meV": {"HSE06": 19, "DD-r²SCAN": 19, "HISS": 19, "r²SCAN": 19}, "Huang_Rhys_factor": {"HSE06": 1.5, "DD-r²SCAN": 1.3, "HISS": 1.7, "r²SCAN": 1.0}}], "electron_capture": {"reaction": "N_Se(0) + e⁻ → N_Se(-1)", "centre": "neutral", "energy_released_eV": {"HSE06": 1.1, "DD-r²SCAN": 1.08, "HISS": 1.22, "r²SCAN": 0.85}, "barrier_rests_on_an_extended_curve_in": "HSE06, DD-r²SCAN and r²SCAN", "barrier_on_the_curves_eV": {"HSE06": "over 2.5", "DD-r²SCAN": "over 2.5", "HISS": "over 2.5", "r²SCAN": "over 2.5"}, "Marcus's_barrier_eV": {"HSE06": "over 2.5", "DD-r²SCAN": "over 2.5", "HISS": "over 2.5", "r²SCAN": "over 2.5"}, "emitted_light_eV": {"HSE06": 1.07, "DD-r²SCAN": 1.05, "HISS": 1.19, "r²SCAN": 0.83}, "its_width_at_0_K_eV": {"HSE06": 0.06, "DD-r²SCAN": 0.05, "HISS": 0.06, "r²SCAN": 0.05}, "absorbed_light_that_frees_the_carrier_eV": {"HSE06": 1.13, "DD-r²SCAN": 1.1, "HISS": 1.25, "r²SCAN": 0.87}, "doubts_on_the_cross_section": "In HSE06 the capture releases over three times its relaxation energy, where one vibration gives far too little, and other routes usually take over.", "direct_multiphonon_cross_section_at_300_K_cm²": {"HSE06": "under 1e-24", "DD-r²SCAN": "under 1e-24", "HISS": "under 1e-24", "r²SCAN": "under 1e-24"}, "in_HSE06": {"coupling_eV_per_u½Å": 0.0087, "coupling_taken_at": "N_Se(-1)", "Sommerfeld_factor_at_300_K": 1.0}}, "hole_capture": {"reaction": "N_Se(-1) + h⁺ → N_Se(0)", "centre": "attractive", "energy_released_eV": {"HSE06": 0.33, "DD-r²SCAN": 0.37, "HISS": 0.31, "r²SCAN": 0.23}, "barrier_rests_on_an_extended_curve_in": "HSE06, DD-r²SCAN, HISS and r²SCAN", "barrier_on_the_curves_eV": {"HSE06": 1.18, "DD-r²SCAN": 1.76, "HISS": 0.95, "r²SCAN": 0.8}, "Marcus's_barrier_eV": {"HSE06": 0.82, "DD-r²SCAN": 1.18, "HISS": 0.66, "r²SCAN": 0.56}, "emitted_light_eV": {"HSE06": 0.31, "DD-r²SCAN": 0.34, "HISS": 0.28, "r²SCAN": 0.21}, "its_width_at_0_K_eV": {"HSE06": 0.05, "DD-r²SCAN": 0.05, "HISS": 0.06, "r²SCAN": 0.05}, "absorbed_light_that_frees_the_carrier_eV": {"HSE06": 0.36, "DD-r²SCAN": 0.39, "HISS": 0.35, "r²SCAN": 0.25}, "no_cross_section": "No usable electron–phonon coupling was obtained."}, "agreement_between_methods": {"the_level_lies": {"in the gap's lower half": "HSE06, DD-r²SCAN, HISS and r²SCAN"}, "the_lower_barrier_on_the_curves_is": {"the hole's": "HSE06, DD-r²SCAN, HISS and r²SCAN"}, "the_electron's_capture_is": {"inverted": "HSE06, DD-r²SCAN, HISS and r²SCAN"}, "the_hole's_capture_is": {"inverted": "HSE06, DD-r²SCAN, HISS and r²SCAN"}, "range_of_λ_among_the_hybrids_as_percent_of_its_mean": 21}, "atoms_in_HSE06": {"orbital_that_takes_the_carrier": "By Löwdin's projections at x = 0.5 and one k-point, which can make like atoms differ, it has 16% on N1 (mostly p), and 15% on the half of the atoms that is furthest from the defect.", "bonds_and_near_distances_that_change_most_Å_from_0_to_-1": ["W1–N1 1.998 → 2.009", "W2–N1 1.998 → 2.008", "W6–Se5 2.536 → 2.546", "Se6–W7 2.536 → 2.546", "W4–Se2 2.535 → 2.545", "W5–Se3 2.536 → 2.545"], "columns": "atom | place at x = 0, in Å from the defect's middle | move to x = 1, in Å | moments at x = 0 and 1, in μB | Bader charges likewise", "nearest_atoms": ["N1 | 0.00 0.00 0.00 | 0.00 0.00 -0.04 | 0.21 0.00 | -1.30 -1.34", "W1 | 0.00 1.76 0.95 | 0.00 -0.01 0.00 | 0.03 0.00 | 1.40 1.40", "W2 | 1.52 -0.88 0.95 | -0.01 0.01 0.00 | 0.03 0.00 | 1.40 1.40", "W3 | -1.52 -0.88 0.95 | 0.01 0.01 0.00 | 0.03 0.00 | 1.40 1.40", "Se1 | 0.00 0.00 2.78 | 0.00 0.00 0.00 | 0.01 0.00 | -0.55 -0.58", "Se2 | 3.21 0.00 -0.73 | -0.01 -0.01 0.00 | 0.02 0.00 | -0.59 -0.61", "Se3 | -1.61 -2.78 -0.73 | 0.00 0.01 0.00 | 0.02 0.00 | -0.59 -0.61", "Se4 | 1.60 2.78 -0.73 | -0.01 -0.01 0.00 | 0.02 0.00 | -0.59 -0.61", "Se5 | 1.61 -2.78 -0.73 | 0.00 0.01 0.00 | 0.02 0.00 | -0.59 -0.61", "Se6 | -1.60 2.79 -0.73 | 0.01 0.00 0.00 | 0.02 0.00 | -0.59 -0.61", "W4 | 4.91 -0.95 0.89 | 0.00 -0.01 0.00 | 0.06 0.00 | 1.17 1.16", "W5 | -3.27 -3.78 0.90 | -0.01 0.00 0.00 | 0.06 0.00 | 1.17 1.16", "W6 | 3.28 -3.79 0.90 | 0.01 0.00 0.00 | 0.06 0.00 | 1.17 1.16", "W7 | -1.64 4.73 0.90 | 0.01 0.01 0.00 | 0.06 0.00 | 1.17 1.16", "Se7 | 4.92 2.84 -0.76 | -0.01 -0.01 0.00 | 0.00 0.00 | -0.59 -0.60"]}, "curves_in_HSE06": {"columns": "x | Q in u½Å | the cell's energy in eV above its own minimum, of N_Se(0) | of N_Se(-1). Brackets mark a point that the curve leaves out, as one charge's electrons are changing their state there or before it, and a dash one that wasn't obtained.", "points": ["-10.19 | -8.00 | 2.593 | (3.406)", "-7.41 | -5.81 | 1.393 | 1.934", "-4.81 | -3.77 | 0.596 | 0.928", "-2.31 | -1.81 | 0.139 | 0.302", "0.00 | 0.00 | 0.000 | 0.028", "0.25 | 0.20 | 0.002 | 0.016", "0.50 | 0.39 | 0.007 | 0.007", "0.75 | 0.59 | 0.015 | 0.002", "1.00 | 0.78 | 0.026 | 0.000", "3.24 | 2.55 | 0.274 | 0.140", "5.64 | 4.43 | (0.824) | 0.600", "8.09 | 6.35 | (1.680) | 1.399", "10.67 | 8.37 | – | 2.596"]}, "host_crystal": {"primitive_cell_Å": ["3.2820 0.0000 0.0000", "-1.6410 2.8423 0.0000", "0.0000 0.0000 12.9600"], "supercell_matrix": [[0, -4, 0], [1, 0, 1], [-5, -3, 0]], "nearest_image_Å": 13.1, "means_over_directions_in_r²SCAN": {"optical_permittivity": 11.97, "static_permittivity": 12.1, "mean_longitudinal_optical_phonon_meV": 32}, "masses_of_one_band_and_valley_in_HSE06": {"electron": {"density_of_states": 0.44, "harmonic_mean": 0.44}, "hole": {"density_of_states": 0.75, "harmonic_mean": 0.74}}}, "run_times": ["HSE06 relaxation and search for lower electronic states in our DFT code, 3 runs (120 atoms): 29 to 37 s each on one H100.", "HSE06 in our DFT code: both charges' relaxations, the points of both curves, and the searches for lower electronic states (120 atoms): 193 s on one H100.", "HSE06 relaxation of the perfect supercell, and band edges in the primitive cell, in our DFT code (120 atoms): 13 s on one H100.", "HSE06 electron–phonon couplings with the band edges in our DFT code (120 atoms): 219 s on one H100.", "DD-r²SCAN in our DFT code: both charges' relaxations, the points of both curves, and the searches for lower electronic states (120 atoms): 206 s on one H100.", "DD-r²SCAN relaxation of the perfect supercell, and band edges in the primitive cell, in our DFT code (120 atoms): 15 s on one H100.", "HISS in our DFT code: both charges' relaxations, the points of both curves, and the searches for lower electronic states (120 atoms): 252 s on one H100.", "HISS relaxation of the perfect supercell, and band edges in the primitive cell, in our DFT code (120 atoms): 25 s on one H100.", "r²SCAN in our DFT code: both charges' relaxations, the points of both curves, and the searches for lower electronic states (120 atoms): 1,287 s on 32 vCPUs (AMD EPYC 9755).", "r²SCAN relaxation of the perfect supercell, and band edges in the primitive cell, in our DFT code (120 atoms): 20 s on 32 vCPUs (AMD EPYC 9755)."]}